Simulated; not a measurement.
{"formula": "Mg2Cd3TeS4", "space_group": "I-4m2", "property": "point defect", "of": {"defect": "S on Te's site"}, "method": {"name": "HSE06 supercell at one k-point, with the atoms held where r²SCAN+rVV10 left them after a search in PBEsol, and corrected for its size", "program": "VASP 6.6.1, with our DFT code for the band gap and the permittivities, and pydefect 0.10.1 for the correction"}, "notes": ["Charges from +2 to −2 were calculated, in a supercell of 90 atoms whose images lie 12.6 Å apart. There, at one mean-value k-point, away from Γ, VASP relaxed 16 defect structures with PBEsol, and then, with r²SCAN+rVV10, the best at each charge that the defect held. A relaxation stops, often at its first step in the second functional, once it is predicted to gain under 4 meV more in the first or 8 meV in the second, and that gain is counted. One that runs out of steps may have up to 50 meV left. The size correction (after Kumagai and Oba) uses a static permittivity of 8.2 to 8.3 by axis.", "An electron that might trap itself beside it wasn't sought. Only the nearest neighbours are listed, so longer bonds may be left out.", "The remaining notes are on the crystal's structure and ground state.", "The gap in r²SCAN+rVV10 is typically 20 to 30% too narrow, by our tests."], "values": {"host_band_gap_eV": 1.77, "stable_charges": [0], "transition_levels": []}, "structure": {"cell": {"a": 4.211, "c": 28.906}, "sites": [["Mg", "4e", 0, 0, 0.4066], ["Cd", "2a", 0, 0, 0], ["Cd", "4e", 0, 0, 0.1875], ["Te", "2c", 0, 0.5, 0.25], ["S", "4f", 0, 0.5, 0.0495], ["S", "4f", 0, 0.5, 0.6375]], "relaxed_in": "r²SCAN+rVV10", "starting_structure": "a calculated one, made by putting other elements into a structure from the Materials Project or the Crystallography Open Database and relaxing it with the learned potential PET-OMat"}, "ground_state": {"method": "r²SCAN+rVV10", "program": "our DFT code", "energy_above_hull_meV_per_atom": 51, "magnetic_order": "none"}, "notes_on_the_results": {"notes": ["VASP then ran HSE06 on one of the defect's structures and on the perfect cell, with the atoms held. Those are the states that were stable in r²SCAN or might become so, and the hybrid hasn't tested any other charge. The valence-band top is the perfect cell's highest level, moved by r²SCAN's step from its k-point to the true top, and the gap of 1.8 eV is HSE06's by our DFT code. These values leave out spin–orbit coupling, which narrows the ground state's gap by 0.09 eV.", "The defect is neutral at every Fermi level, with no level found in the gap. No positive state was found to be stable in the gap. No negative state was found to be stable in the gap.", "Counting from the valence-band top, the study from r²SCAN+rVV10's energies, in the same gap, has no level in the gap.", "At a charge of 0, it has 4 Cd at 2.56 Å, where Te had 4 Cd at 2.77 Å."], "on_the_method": {"known_error": "This sort of defect wasn't checked systematically, but donors' levels deeper than 0.1 eV were 0.3 eV from measured ones on average, and anion vacancies' 0.5 eV."}}, "run_times": {"this_property": ["Our DFT code, r²SCAN single point, 2 runs (10 atoms): 8 s (49 k-points) and 33 s (243 k-points) on 4 vCPUs (Intel Xeon).", "Our DFT code, r²SCAN single point with band energies, 2 runs (10 atoms, 49 k-points): 5 s (bands at 8 k-points) and 15 s (bands at 34 k-points) on 4 vCPUs (AMD EPYC).", "Our DFT code, HSE06 single point with band energies (10 atoms, 81 k-points, bands at 1 k-point): 97 s on 16 vCPUs (AMD EPYC).", "Our DFT code, r²SCAN single point with band energies (10 atoms, 81 k-points, bands at 4 k-points): 11 s on 4 vCPUs (AMD EPYC).", "Our DFT code, r²SCAN DFPT Γ-point phonons, permittivity and Born charges with their ground state (10 atoms, 81 k-points, 200-point k-mesh for the density and further k-points of its own for the field's response): 67 s on 16 vCPUs (AMD EPYC).", "pydefect, finite-size charge corrections, 15 runs: 2 to 5 s each on 4 vCPUs (AMD EPYC), summing to 45 s.", "Its runs, timed or not, include those on the perfect crystal, and the semilocal search for the defect's structures."]}}